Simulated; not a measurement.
{"formula": "Sr3ZnON2", "space_group": "P4/mmm", "property": "electronic permittivity and Born charges", "method": {"name": "HSE06 perturbation theory, with the ions held, on the structure from r²SCAN", "program": "dft", "known_error": "In our tests of HSE06 on 19 crystals without moments, the electronic permittivity was typically 2% from the measured one, and at worst 35% too low."}, "notes": ["The indices and the reflectance, at normal incidence, hold well below the gap and above the vibrations, and the polarisability is by Clausius and Mossotti's relation. A single permittivity is a mean over directions, and the single index and the reflectance follow from the mean electronic permittivity. The principal indices are listed lowest first, and the birefringence is their spread.", "Tensors have x along a and y in the plane of a and b, and a Born tensor is that of the atom at its site's listed position, with a row for each direction of the field. An element's sites are numbered in the structure's order.", "The structure's stability wasn't tested in HSE06.", "The remaining notes are on the crystal's structure and ground state.", "The gap in r²SCAN is typically 20 to 30% too narrow, by our tests."], "caution": "Some of these results are doubtful; see the notes after them.", "structure": {"cell": {"a": 3.802, "c": 8.908}, "sites": [["Sr", "1a", 0, 0, 0], ["Sr", "2h", 0.5, 0.5, 0.2751], ["Zn", "1b", 0, 0, 0.5], ["O", "1c", 0.5, 0.5, 0], ["N", "2g", 0, 0, 0.2952]], "relaxed_in": "r²SCAN", "starting_structure": "a calculated one, made by putting other elements into a structure from the Materials Project or the Crystallography Open Database and relaxing it with the learned potential PET-OMat"}, "values": {"electronic_permittivity": 4.63, "refractive_index": 2.15, "principal_refractive_indices": [2.075, 2.075, 2.3], "birefringence": 0.225, "reflectance_below_the_gap": 0.134, "electronic_polarisability_Å3_per_formula_unit": 16.8, "electronic_permittivity_tensor": [[4.3, 0, 0], [0, 4.3, 0], [0, 0, 5.29]], "born_charges_e": [{"site": "Sr1", "mean": 2.79, "tensor": [[2.3, 0, 0], [0, 2.3, 0], [0, 0, 3.77]]}, {"site": "Sr2", "mean": 2.33, "tensor": [[2.41, 0, 0], [0, 2.41, 0], [0, 0, 2.17]]}, {"site": "Zn", "mean": 0.52, "tensor": [[-0.12, 0, 0], [0, -0.12, 0], [0, 0, 1.78]]}, {"site": "O", "mean": -2.63, "tensor": [[-2.23, 0, 0], [0, -2.23, 0], [0, 0, -3.42]]}, {"site": "N", "mean": -2.67, "tensor": [[-2.38, 0, 0], [0, -2.38, 0], [0, 0, -3.24]]}]}, "ground_state": {"method": "r²SCAN", "program": "dft", "energy_above_hull_meV_per_atom": 10, "magnetic_order": "none"}, "notes_on_the_results": {"notes": ["Where the gap without exact exchange is narrow or closed, as it is here, HSE06's electronic permittivity can be far off."]}, "run_times": {"this_property": ["HSE06 single point (7 atoms, 64 k-points): 7 s on 16 vCPUs (AMD EPYC).", "HSE06 DFPT permittivity and Born charges with their ground state (7 atoms, 64 k-points, further k-points of its own for the field's response): 49 s on 16 vCPUs (AMD EPYC).", "Together these used 15 vCPU-minutes."]}}